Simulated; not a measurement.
{"formula": "Ba2FeO3F", "space_group": "P4/nmm", "property": "orbital make-up of the electronic states", "method": {"name": "r²SCAN+U (U = 2.5 eV on Fe), with Löwdin's projections of the states", "program": "our DFT code", "known_error": "In our tests on eleven compounds of Cr to Ni, VASP's U, which acts on other orbitals than our DFT code's, gave the d states 1 to 9 points more of the valence edge, in one made the lowest empty state another band's, and moved the d states' centre up by up to 0.4 eV and the anion's p down by up to 0.6 in the five where those were compared, while another choice of orbitals often changes a share by 10 to 60% of itself."}, "notes": ["Our DFT code projects the states on free atoms' orbitals, made orthogonal by Löwdin's method, and our own script averages over energy, so counts and shares are approximate.", "A shell's centre is the mean energy of the middle 80% of its filled states, over all its element's atoms, and its marks are the means around their 10% and 90% points. Its count includes its share of the bonds, so a formally empty shell has one too.", "What a shell has below the lowest energy that is counted, as in the 2s bands of N, O and F, is left out, so its count can be short.", "Energies are from the valence-band top, and states are counted down to −12 eV, or −17 for Ba 5p. A shell may have gaps between its marks, so its centre is a mean and needn't be a level. Weight in a distant band can pull a mark far out, and the centre too.", "The U lowers the filled states of the shell that it acts on and raises the empty ones, so these figures depend on its size.", "The shares of the highest filled and the lowest empty state are means over any states that are degenerate with them. Those within 0.3 eV can differ, since a flatter band nearby can outweigh that state.", "The rest of the states lies in shells that aren't named, such as most elements' outer s, or in no orbital, as between the atoms. Most metals' empty p shells aren't projected on, so their neighbours' counts and shares take in part of that weight.", "The empty d shell of Ba is projected on for the shares, and not for the counts.", "The d shell of Ba is wide enough to take in part of the neighbours' states, so its weight in the filled states can be too high.", "These states are calculated without spin–orbit coupling, which would split Ba 5p.", "The remaining notes are on the crystal's structure and ground state.", "In our tests on oxides, the gap in r²SCAN with a U missed measured ones by 0.5 eV on average, and was about as often too wide as too narrow.", "r²SCAN+U can choose the wrong magnetic order, or give one to a crystal that really has none."], "values": {"filled_shells": {"Ba 5p": {"electrons_per_atom": 5.9, "centre_eV": -11.04, "lower_mark_eV": -11.5, "upper_mark_eV": -9.9}, "Fe 3d": {"electrons_per_atom": 5.8, "centre_eV": -5.22, "lower_mark_eV": -6.2, "upper_mark_eV": -1.3}, "O 2p": {"electrons_per_atom": 5.3, "centre_eV": -1.9, "lower_mark_eV": -4.6, "upper_mark_eV": -0.6}, "F 2p": {"electrons_per_atom": 5.8, "centre_eV": -4.03, "lower_mark_eV": -4.5, "upper_mark_eV": -3.7}}, "shares_within_0.3_eV_of_the_valence_band_top_percent": {"O 2p": 79, "Fe 3d": 17, "Ba 5d": 1, "the rest": 3}, "shares_within_0.3_eV_of_the_conduction_band_bottom_percent": {"Fe 3d": 84, "O 2p": 11, "Ba 5d": 4, "the rest": 2}, "shares_of_the_highest_filled_state_percent": {"O 2p": 77, "Fe 3d": 20, "Ba 5d": 1, "the rest": 2}, "shares_of_the_lowest_empty_state_percent": {"Fe 3d": 77, "O 2p": 11, "Ba 5d": 10, "the rest": 1}}, "structure": {"origin_choice": 2, "cell": {"a": 3.977, "c": 14.068}, "sites": [["Ba", "2c", 0.25, 0.25, 0.1044], ["Ba", "2c", 0.25, 0.25, 0.3773], ["Fe", "2c", 0.25, 0.25, 0.7738], ["O", "2c", 0.25, 0.25, 0.9098], ["O", "4f", 0.75, 0.25, 0.25], ["F", "2c", 0.25, 0.25, 0.572]], "relaxed_in": "r²SCAN+U (U = 2.5 eV on Fe)", "starting_structure": "a calculated one from the Open Quantum Materials Database"}, "ground_state": {"method": "r²SCAN+U", "program": "our DFT code", "energy_above_hull_meV_per_atom": 0, "magnetic_order": "antiferromagnetic"}, "notes_on_the_results": {"notes": ["The highest energy at which Ba 5p holds most of the states is −10.58 eV, and the next band begins 4.10 eV above that."]}, "run_times": {"this_property": ["Our DFT code, r²SCAN+U single point with density of states, 2 runs (28 atoms, 75 k-points, 400-point k-mesh for the density of states, spin-polarised): 2.3 to 2.5 min each on 16 vCPUs (AMD EPYC).", "Of these, the runs added for the analysis of the shells (methods run: r²SCAN+U) used 37 vCPU-minutes.", "Of these, the runs added for the analysis of the band edges (methods run: r²SCAN+U) used 40 vCPU-minutes.", "A calculation may also rest on runs that weren't added for it."]}}